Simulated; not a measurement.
{"formula": "Zr6MnIn2", "space_group": "P-62m", "property": "relaxed structure and formation energy", "method": {"name": "r²SCAN", "program": "dft", "known_error": "On magnetic metals in our tests, it missed measured formation enthalpies by 0.08 eV per atom and volumes by 2% on average. Its competing phases and elements may have used any of our builds. Put on one zero, their energies agreed within 0.13 meV per atom in nine of ten, but about one magnetic run in fifty ended in another state."}, "notes": ["A learned potential took the relaxation's first steps, and DFT finished it. No distortion of lower symmetry was looked for, except any that an order of spins or orbitals brings, so the crystal may be unstable against one.", "The hull is built from a list of measured and predicted phases of these elements, in the same method. Most of those were relaxed by a learned potential and then loosely by DFT, which in a few left the potential's cell as it was.", "In our tests the cohesive energies of 22 transition metals missed by 0.4 eV per atom on average, and a compound carries its elements' errors in proportion.", "The states at the Fermi level are averaged over about 0.1 eV.", "A label such as Zr1 counts that element's sites, in the structure's order.", "Our list of phases has no other structure of this formula, so none was compared.", "r²SCAN can give a metal moments that are too large, or that the real one lacks, and can choose the wrong order."], "caution": "Some of these results are doubtful; see the notes after them.", "structure": {"cell": {"a": 8.187, "c": 3.431}, "sites": [["Zr", "3f", 0.3734, 0, 0], ["Zr", "3g", 0.7454, 0, 0.5], ["Mn", "1a", 0, 0, 0], ["In", "2d", "1/3", "2/3", 0.5]], "relaxed_in": "r²SCAN", "before_relaxation": {"source": "a calculated one from the Alexandria database", "space_group": "P-62m", "cell": {"a": 8.178, "c": 3.377}, "sites": [["Zr", "3f", 0.3757, 0, 0], ["Zr", "3g", 0.7557, 0, 0.5], ["Mn", "1a", 0, 0, 0], ["In", "2d", "1/3", "2/3", 0.5]]}}, "values": {"formation_energy_eV_per_atom": -0.225, "energy_above_hull_meV_per_atom": 60, "cohesive_energy_eV_per_atom": 4.91, "band_gap_eV": 0.0, "states_at_fermi_level_per_eV_per_atom": 0.78, "unenhanced_sommerfeld_coefficient_mJ_per_K2_per_mol_of_atoms": 1.84, "density_g_per_cm3": 6.93, "volume_Å3_per_atom": 22.13, "magnetic_order": "antiferromagnetic", "kind_of_order_is_decided_in_this_method": true, "net_moment_μB_per_formula_unit": 0.0, "dimensions_of_bonding": 3, "is_polar": false, "nearest_neighbours_Å": {"Zr–Mn": 2.7, "Zr–In": 3.1}, "neighbours": {"Zr1": "1 Mn at 3.06 Å, 4 In at 3.10 Å and 8 Zr (4 at 3.20, 2 at 3.43 and 2 at 3.50 Å)", "Zr2": "2 Mn at 2.70 Å (79° apart), 2 In at 3.10 Å and 10 Zr at 3.20 to 3.61 Å", "Mn": "9 Zr (6 at 2.70 and 3 at 3.06 Å)", "In": "9 Zr at 3.10 Å and 2 In at 3.43 Å"}, "shortest_distances_of_other_pairs_Å": {"Mn–Mn": 3.43}, "lowest_mixture_of_other_formulas": [{"formula": "Zr3In", "space_group": "Pm-3m", "share_of_atoms": 0.722, "formation_energy_eV_per_atom": -0.298, "structure_is_from": "the Materials Project"}, {"formula": "ZrMn2", "space_group": "P6_3/mmc", "share_of_atoms": 0.167, "formation_energy_eV_per_atom": -0.171, "structure_is_from": "the Materials Project"}, {"formula": "Zr5In3", "space_group": "I4/mcm", "share_of_atoms": 0.111, "formation_energy_eV_per_atom": -0.375, "structure_is_by_analogy": true}], "energy_above_that_mixture_meV_per_atom": 60}, "notes_on_the_results": {"notes": ["The formation energy is relative to ω-Zr (lower in r²SCAN than its usual form), antiferromagnetic δ-Mn (lower in r²SCAN than its usual form) and tetragonal In.", "A non-collinear magnetic order, of which none was calculated, is likely to be lower.", "In its magnetic order, a distortion shifts atoms by up to 0.01 Å, which is averaged out in the structure that is given."]}, "run_times": {"relaxation_and_ground_state": ["The learned potential PET-OMat, first guess at the structure, which DFT may not use (9 atoms): 8 s on 4 vCPUs (Intel Xeon).", "r²SCAN single point, 11 runs: from 16 s (9 atoms, 250 k-points, light settings) to 64 s (9 atoms, 504 k-points, spin-polarised) on 4 vCPUs (AMD EPYC), summing to 6.7 min.", "r²SCAN single point, 13 runs (spin-polarised): from 8 s (18 atoms, 5×5×5 k-mesh, light settings) to 2.3 min (36 atoms, 144 k-points, light settings) on 16 vCPUs (AMD EPYC), summing to 8.0 min.", "r²SCAN relaxation, 3 runs (spin-polarised): from 14 s (9 atoms, 275 k-points, 5 steps) to 63 s (18 atoms, 120 k-points, 6 steps) on 16 vCPUs (AMD EPYC), summing to 94 s.", "r²SCAN single point, 3 runs (9 atoms, spin-polarised, light settings): from 70 s (250 k-points) to 4.8 min (160 k-points) on 4 vCPUs (AMD EPYC), summing to 7.5 min.", "r²SCAN single point with band energies (18 atoms, 240 k-points, bands at 102 k-points, spin-polarised): 58 s on 16 vCPUs (AMD EPYC).", "Together these used 3.8 vCPU-hours."]}}